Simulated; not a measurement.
{"formula": "Cr5As4", "space_group": "I4/m", "property": "electric field gradients and quadrupole couplings", "method": {"name": "r²SCAN", "program": "dft", "known_error": "In our tests on 74 crystals, none a known magnet or with a U, 83 quadrupole couplings lay typically 10% from the measured ones, but small ones can be far off, and in four salts with nearly degenerate d orbitals Fe's Mössbauer splittings were mostly 1.6 to 3 times too large."}, "notes": ["The gradients are for atoms at rest. Vzz is the tensor's principal value of largest size. A coupling is the size of eQVzz/h, for the isotope's tabulated quadrupole moment Q (Stone, IAEA, INDC(NDS)-0833, 2021). A site's number counts its element's sites in the structure's order.", "The gradients are those of the magnetic state, whose order, uneven filling of the orbitals or slight distortion can give a site a gradient or an asymmetry that the structure's symmetry forbids. Where it makes a site's atoms differ, the largest is given. An NQR line leaves out the hyperfine field of that order, which would split it.", "The remaining notes are on the crystal's structure and ground state.", "r²SCAN puts the magnetic metals Cr, Fe and Co too low in energy beside many of their compounds, so one that has been made can seem unstable, most of all where that element is among its competing phases.", "r²SCAN can give a metal moments that are too large, or that the real one lacks, and can choose the wrong order.", "r²SCAN's large moments on Cr made several metals' volumes over 5% too large in our tests."], "caution": "Some of these results are doubtful; see the notes after them.", "structure": {"cell": {"a": 9.278, "c": 3.515}, "sites": [["Cr", "2a", 0, 0, 0], ["Cr", "8h", 0.3069, 0.3851, 0], ["As", "8h", 0.063, 0.272, 0]], "relaxed_in": "r²SCAN", "starting_structure": "a calculated one, made by putting other elements into a structure from the Materials Project or the Crystallography Open Database and relaxing it with the learned potential PET-OMat"}, "values": {"sites": {"Cr1": {"Vzz_1e21_V_per_m2": -2.24, "asymmetry": 0.0, "isotope": "53Cr", "quadrupole_coupling_size_MHz": 8.11, "highest_NQR_line_MHz": 4.06}, "Cr2": {"Vzz_1e21_V_per_m2": 1.88, "asymmetry": 0.88, "isotope": "53Cr", "quadrupole_coupling_size_MHz": 6.82, "highest_NQR_line_MHz": 3.83}, "As": {"Vzz_1e21_V_per_m2": 5.54, "asymmetry": 0.71, "Vzz_axis": "at right angles to c", "isotope": "75As", "quadrupole_coupling_size_MHz": 41.7, "highest_NQR_line_MHz": 22.5}}}, "ground_state": {"method": "r²SCAN", "program": "dft", "energy_above_hull_meV_per_atom": 86, "magnetic_order": "antiferromagnetic"}, "notes_on_the_results": {"notes": ["By Löwdin's projections, As's p orbital along the axis of Vzz holds 1.22 electrons, and the two across it 1.27 each on average. These counts move charge from anions to cations, so they compare only between sites with like neighbours, and to about 0.03 electron. In our tests an imbalance of under 0.2 electron followed the gradient poorly.", "At Cr1 and Cr2, a coarser mesh of k-points may change the gradient by up to a quarter, or by 0.04 × 10²¹ V/m² where it is small.", "Where the asymmetry is near 1, Vzz's sign and axis say little."]}, "run_times": {"this_property": ["r²SCAN single point with electric field gradients, 2 runs (18 atoms, spin-polarised): 66 s (288 k-points) and 1.7 min (600 k-points) on 16 vCPUs (AMD EPYC).", "r²SCAN single point (18 atoms, 324 k-points, spin-polarised): 81 s on 16 vCPUs (AMD EPYC).", "Together these used 67 vCPU-minutes."]}}